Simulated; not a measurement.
{"formula": "SrGa3AlO7", "space_group": "C2/c", "property": "random alloy", "of": {"alloy": "Sr(Ga1-xAlx)4O7", "x": 0.25}, "method": {"name": "r²SCAN on a special quasirandom cell of 120 atoms, at 0 K and without the entropy of mixing; the gap is HSE06's without spin–orbit coupling, self-consistent on one k-point, plus what a dense mesh adds in the end members, and with degenerate band edges averaged", "program": "The DFT code, and icet 4.0 for the arrangement", "known_error": "In our tests on crystals other than halides to which it gave 4 to 6 eV, HSE06 missed 14 measured band gaps by 0.4 eV on average, nearly always too narrow, and 28 edges of absorption by as much, either way; in 15 alloys, mostly of tetrahedral semiconductors, its bowing was 0.2 eV off on average."}, "notes": ["The distances are means over each shared site's 4 nearest atoms.", "Al is spread evenly over 2 kinds of site, though real atoms may prefer one."], "caution": "Some of these results are doubtful; see the notes after them.", "structure": {"cell": {"a": 13.378, "b": 9.17, "c": 5.67, "beta": 105.9}, "sites": [["Sr", "4e", 0, 0.1875, 0.25], [{"Ga": 0.75, "Al": 0.25}, "8f", 0.1199, 0.4397, 0.7608], [{"Ga": 0.75, "Al": 0.25}, "8f", 0.1684, 0.0878, 0.7964], ["O", "4e", 0, 0.4677, 0.25], ["O", "8f", 0.117, 0.0438, 0.0512], ["O", "8f", 0.1216, 0.258, 0.6525], ["O", "8f", 0.1891, 0.4395, 0.0951]], "relaxed_in": "r²SCAN", "starting_structure": "one between the relaxed SrGa4O7 and SrAl4O7, both begun in the structure of SrGa4O7, which is a measured one from the Crystallography Open Database"}, "values": {"band_gap_eV": 4.62, "band_gap_with_spin_orbit_eV": 4.62, "gap_type": null, "valence_top_at": "Γ", "conduction_bottom_at": "Γ", "bowing_at_this_x_eV": 0.19, "end_members_gaps_in_this_structure_eV": {"SrGa4O7": 4.36, "SrAl4O7": 5.55}, "mixing_energy_meV_per_atom": 2.0, "interaction_parameter_eV_per_shared_site": 0.031, "formation_energy_eV_per_atom": -2.554, "density_g_per_cm3": 4.33, "volume_Å3_per_atom": 13.94, "volume_above_vegards_law_percent": 0.0, "mean_nearest_neighbour_distances_Å": {"Ga–O": 1.84, "Al–O": 1.77}}, "ground_state": {"method": "r²SCAN", "program": "dft", "energy_above_hull_meV_per_atom": 15}, "notes_on_the_results": {"notes": ["The direct and indirect gaps are too close to tell which is the smaller.", "Among measured and predicted phases the hull is of SrGa2O4 (P2_1/c), SrGa3Al9O19 (P6_3/mmc) and SrGa12O19 (P6_3mc), and lies 13 meV per atom below the end members in this structure, from which the mixing energy is taken.", "The structure is the supercell's average, in SrGa4O7's symmetry, and the atoms lie up to 0.12 Å from its sites. A learned potential took the relaxation's first steps, and DFT finished it.", "The formation energy is relative to fcc Sr (ferromagnetic in r²SCAN, unlike the real metal; the moments lower that metal by about 8 meV per Sr atom), α-Ga, fcc Al and O₂ molecules."]}, "run_times": {"this_property": ["r²SCAN single point, 2 runs (24 atoms): 22 s (135 k-points) and 49 s (32 k-points, spin-polarised) on 4 vCPUs (AMD EPYC).", "r²SCAN relaxation (24 atoms, 32 k-points, 4 steps): 25 s on 4 vCPUs (Intel Xeon 6975P-C).", "r²SCAN single point with band energies, 2 runs (24 atoms, 32 k-points): 12 s (bands at 13 k-points) and 27 s (bands at 62 k-points) on 4 vCPUs (AMD EPYC).", "The learned potential PET-MAD, first guess at the structure, which DFT may not use (24 atoms): 15 s on 4 vCPUs (AMD EPYC).", "r²SCAN single point, 3 runs (24 atoms): from 13 s (40 k-points) to 23 s (32 k-points, spin-polarised) on 4 vCPUs (AMD EPYC), summing to 54 s.", "r²SCAN single point (24 atoms, 135 k-points): 14 s on 16 vCPUs (AMD EPYC).", "r²SCAN relaxation, 2 runs: 10 s (24 atoms, 32 k-points, 5 steps) and 73 s (120 atoms, 2×2×2 k-mesh, 4 steps) on 16 vCPUs (AMD EPYC).", "r²SCAN single point with band energies, 2 runs: 11 s (24 atoms, 32 k-points, bands at 78 k-points) and 21 s (120 atoms, 1 k-point, bands at 3 k-points) on 16 vCPUs (AMD EPYC).", "r²SCAN single point with band energies, 3 runs (24 atoms): from 8 s (5 k-points, bands at 2 k-points) to 11 s (32 k-points, bands at 5 k-points) on 4 vCPUs (AMD EPYC), summing to 28 s.", "The learned potential PET-MAD, relaxations of the shaken end members, with the choice of their supercell (120 atoms): 85 s on 4 vCPUs (AMD EPYC).", "HSE06 single point with band energies, 4 runs (24 atoms, bands at 2 k-points): from 18 s (24 k-points) to 29 s (5 k-points) on 16 vCPUs (AMD EPYC), summing to 85 s.", "icet and the learned potential PET-MAD, search for a special quasirandom structure, and its relaxation to start DFT from (120 atoms): 85 s on 4 vCPUs (AMD EPYC).", "r²SCAN+SOC single point with band energies, 2 runs (24 atoms, 5 k-points, bands at 2 k-points): 16 to 21 s each on 4 vCPUs (AMD EPYC).", "HSE06 single point with unfolded bands (120 atoms, 1 k-point, bands at 2 k-points): 31 min on 16 vCPUs (AMD EPYC).", "Together these used 9.7 vCPU-hours.", "Its runs, timed or not, include those on its pure end members."]}}